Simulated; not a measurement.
{"formula": "Sc2CoAs", "space_group": "P2_1/m", "property": "plasma frequency and Fermi velocity", "method": {"name": "r²SCAN", "program": "The DFT code and BoltzTraP2 26.3.1", "known_error": "In our tests on 28 metals, its plasma frequencies missed the measured ones by 13% in the median and were mostly too high, most of all in the magnets Fe and FeSn, at 1.7 and 2.6 times the measured."}, "notes": ["BoltzTraP2 interpolated the bands from 1475 irreducible k-points. The sums over the Fermi surface are at 300 K, without spin–orbit coupling. The plasma frequency is Drude's, unscreened. All electrons are taken to have one mean free path λ, which isn't calculated. Correlations that make electrons heavier are left out.", "These are the figures of the magnetic order that is given, and can change much with that order.", "The remaining notes are on the crystal's structure and ground state.", "r²SCAN puts the magnetic metals Cr, Fe and Co too low in energy beside many of their compounds, so one that has been made can seem unstable, most of all where that element is among its competing phases."], "caution": "The crystal's structure or ground state is in some doubt; see the notes after the results.", "structure": {"cell": {"a": 5.381, "b": 3.881, "c": 7.178, "beta": 111.03}, "sites": [["Sc", "2e", 0.207, 0.25, 0.4484], ["Sc", "2e", 0.227, 0.25, 0.9057], ["Co", "2e", 0.6431, 0.25, 0.2843], ["As", "2e", 0.6688, 0.25, 0.7895]], "relaxed_in": "r²SCAN", "starting_structure": "a calculated one from the Alexandria database"}, "values": {"plasma_frequency_eV": 1.68, "rms_fermi_velocity_1e5_m_per_s": 2.63, "resistivity_times_mean_free_path_1e-16_ohm_m2": 47.9, "lowest_plasma_frequency_eV": 0.62, "highest_plasma_frequency_eV": 2.4, "resistivity_times_mean_free_path_along_best_axis_1e-16_ohm_m2": 24.8, "resistivity_times_mean_free_path_along_worst_axis_1e-16_ohm_m2": 313}, "ground_state": {"method": "r²SCAN", "program": "dft", "energy_above_hull_meV_per_atom": 137, "magnetic_order": "antiferromagnetic"}, "notes_on_the_results": {"notes": ["The plasma frequency is 2.40 eV at 2° from c, 1.52 along b and 0.62 at 2° from the normal to the bc plane, with a root mean square of 1.68. On their own k-mesh, these sums have 0.27 states per eV and atom at the Fermi level.", "The resistivity times λ is 24.8 × 10⁻¹⁶ Ω m² at 2° from c, 52.4 along b and 313 at 2° from the normal to the bc plane, with a harmonic mean of 47.9.", "The remaining notes are on the crystal's structure and ground state.", "DFT often gives a metal weak moments that the real one lacks, so this one's may not be real."]}, "run_times": {"this_property": ["r²SCAN single point with band energies, 9 runs (16 atoms, 336 k-points, spin-polarised): from 57 s (bands at 320 k-points) to 3.8 min (bands at 492 k-points) on 16 vCPUs, summing to 16 min.", "BoltzTraP2, band interpolation and Boltzmann transport, 4 runs (16 atoms, 16 bands): from 4 s (84 irreducible k-points) to 13 s (1,475 irreducible k-points) on 4 vCPUs (AMD EPYC), summing to 28 s.", "Together these used 4.4 vCPU-hours."]}}